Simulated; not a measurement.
{"formula": "Cu2ZnIn2S5", "space_group": "Cm", "property": "effective masses", "method": {"name": "r²SCAN without spin–orbit coupling or phonons, as the bare bands' conductivity masses, averaged over each edge's carriers at 300 K", "program": "The DFT code and BoltzTraP2 26.3.1"}, "notes": ["A carrier's mass is the harmonic mean over directions.", "The distance to the next band is the least at one k-point, among the states within 0.1 eV of the edge.", "Values are capped at 50 mₑ. A heavier mass is only rough, and the interpolation's noise can make it far too light.", "Coordinates of k are in the reciprocal axes of the conventional cell.", "The remaining notes are on the crystal's structure and ground state.", "r²SCAN puts Cu's and Ag's filled d levels too high, so such a compound's gap is typically 0.6 to 1.1 eV too narrow, and can close."], "caution": "Some of these results are doubtful; see the notes after them.", "structure": {"cell": {"a": 20.263, "b": 3.91, "c": 5.477, "beta": 105.68}, "sites": [["Cu", "2a", 0, 0, 0], ["Cu", "2a", 0.1998, 0, 0.2017], ["Zn", "2a", 0.4062, 0, 0.4154], ["In", "2a", 0.5965, 0, 0.6031], ["In", "2a", 0.8025, 0, 0.8183], ["S", "2a", 0.1005, 0, 0.3269], ["S", "2a", 0.3004, 0, 0.5311], ["S", "2a", 0.4963, 0, 0.7749], ["S", "2a", 0.7001, 0, 0.98], ["S", "2a", 0.9073, 0, 0.1755]], "relaxed_in": "r²SCAN", "starting_structure": "a calculated one from the Materials Project"}, "values": {"electron_mass_mₑ": 0.13, "electron_masses_by_direction_mₑ": {"at 8° from c": 0.12, "along b": 0.13, "at 8° from the normal to the bc plane": 0.14}, "electron_density_of_states_mass_mₑ": 0.12, "effective_density_of_conduction_states_at_300_K_per_cm3": 1e+18, "conduction_bottom_at": "Γ", "distance_to_the_next_conduction_band_eV": 1.66, "hole_mass_mₑ": 0.73, "hole_masses_by_direction_mₑ": {"along b": 0.29, "along c": 1.5, "normal to the bc plane": "over 50"}, "hole_density_of_states_mass_mₑ": 1.9, "effective_density_of_valence_states_at_300_K_per_cm3": 6.5e+19, "valence_top_at": "zone-boundary point k = (1, 0, 0)", "distance_to_the_next_valence_band_eV": 0.18}, "ground_state": {"method": "r²SCAN", "program": "dft", "energy_above_hull_meV_per_atom": 12, "magnetic_order": "none"}, "notes_on_the_results": {"notes": ["The valence band comes within 0.02 eV of its top at Γ too.", "Holes, whose edge lies at the zone-boundary point k = (1, 0, 0): 0.29 mₑ along b, 1.54 along c and 98 normal to the bc plane, with a harmonic mean of 0.73. Their band comes within 0.02 eV of that edge at Γ, where the gap counts as direct. Their density-of-states mass, with all bands and valleys, is 1.88 mₑ. At the edge's own wavevector, the next band lies 0.42 eV lower. Among the states within 0.1 eV of the edge, that vertical distance falls to about 0.18 eV.", "The gap of these bands, 0.32 eV, is well under HSE06's with spin–orbit coupling, 1.15, so a light band's mass is probably too light."], "on_the_method": {"known_error": "These bands' gap is far from HSE06's, which our tests don't cover, and a light band's mass can then be off by a factor of two or more."}}, "run_times": {"this_property": ["r²SCAN single point with band energies, 5 runs (10 atoms, 120 k-points): from 11 s (bands at 86 k-points) to 18 s (bands at 320 k-points) on 16 vCPUs (AMD EPYC), summing to 71 s.", "BoltzTraP2, band interpolation and Boltzmann transport (10 atoms, 5 bands, 493 irreducible k-points): 5 s on 4 vCPUs (AMD EPYC).", "Together these used 19 vCPU-minutes."]}}